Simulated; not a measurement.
{"formula": "V(BF4)2", "space_group": "C2/m", "property": "refractive index and optical absorption", "method": {"name": "r²SCAN+U+rVV10 by independent particles, moved to HSE06's gap, without excitons, local fields, phonons or spin–orbit coupling", "program": "dft", "known_error": "We have no test on magnets, and in our tests on 54 other crystals with direct gaps over 1.2 eV, it missed the refractive index measured below the gap by 3% on average."}, "notes": ["In a magnet one shift for all transitions is crude, and those within an ion's own shell, which colour many such crystals, are missing. Local fields would lower the index and the absorption most for light polarised perpendicular to its chains.", "The onsets share the error of HSE06's gap. In our tests on 44 magnetic insulators of 3d metals, HSE06 missed the measured gap, mostly an edge of absorption, by 0.7 eV on average, and was usually too wide.", "Coordinates of k are in the reciprocal axes of the conventional cell.", "The remaining notes are on the crystal's structure and ground state.", "In our tests on five chlorides and bromides, the gap in r²SCAN with a U was up to 1.5 eV too narrow. We have tested no fluoride, whose gap may be several eV too narrow.", "r²SCAN+U+rVV10 can choose the wrong magnetic order, or give one to a crystal that really has none."], "caution": "Some of these results are doubtful; see the notes after them.", "structure": {"cell": {"a": 9.36, "b": 5.703, "c": 4.84, "beta": 102.56}, "sites": [["V", "2a", 0, 0, 0], ["B", "4i", 0.1997, 0, 0.6707], ["F", "4i", 0.1616, 0, 0.3708], ["F", "4i", 0.3462, 0, 0.7625], ["F", "8j", 0.13, 0.1951, 0.7719]], "relaxed_in": "r²SCAN+U+rVV10 (U = 1 eV on V)", "starting_structure": "a calculated one from the Alexandria database"}, "values": {"refractive_index_at_long_wavelengths": 1.4, "electronic_permittivity": 1.95, "refractive_index_at_589_nm": 1.4, "refractive_index_at_589_nm_by_polarisation": {"along b": 1.39, "at 47° from c": 1.4, "at 34° from a": 1.42}, "birefringence_at_long_wavelengths": 0.029, "birefringence_at_589_nm": 0.029, "abbe_number": 120, "onset_of_direct_absorption_at_1_per_μm_eV": 5.14, "onset_above_band_gap_eV": 0.05, "onset_of_direct_absorption_at_10_per_μm_eV": 9.62, "direct_absorption_at_589_nm_per_μm": 0, "efficiency_of_an_ideal_solar_cell_0.5_μm_thick_by_direct_absorption_percent": 0.0}, "ground_state": {"method": "r²SCAN+U+rVV10", "program": "dft", "energy_above_hull_meV_per_atom": 37, "magnetic_order": "ferromagnetic", "kind_of_order_is_decided_in_this_method": false}, "notes_on_the_results": {"notes": ["Every transition is moved up by 1.33 eV, which makes the least direct gap 5.14 eV, as in HSE06. The band gap in HSE06 is 5.09 eV, and without phonons nothing is absorbed between the two.", "The transition across r²SCAN+U+rVV10's least direct gap, at a point near k = (0.32, 0, 0.25), is forbidden or nearly so: its Kane energy 2|p|²/m is under 0.01 eV. No transition at that point up to 3.0 eV higher has a mean Kane energy of 1 eV.", "Some polarisation reaches 1 per μm at 5.14 eV, but from 5.22 to 8.67 eV none does, and only at 9.42 eV do they all. The first polarisation lies at 5° from c and the last at 37° from a, 45° apart. In between, the strongest absorption falls back to 0.00 per μm, at 5.85 eV.", "Up to 12 eV, the mean ε₂, smoothed, has peaks of 0.91 at 10.1 eV and 1.2 at 11.3 eV.", "A weaker band lies below the main absorption, and the onset at 1 per μm may be either's.", "The remaining notes are on the crystal's structure and ground state.", "The crystal's relaxation moved far from the starting structure.", "The crystal lies 37 meV per atom above another structure of this formula, one built by analogy with a form of HgB₂F₈, in space group C2/c.", "The magnetic order is undecided, since the lowest states are too close to rank with confidence."]}, "run_times": {"this_property": ["HSE06 single point with band energies (11 atoms, 48 k-points, bands at 5 k-points, spin-polarised): 20 s on 16 vCPUs (AMD EPYC).", "r²SCAN+U+rVV10 single point with independent-particle optics, 2 runs (11 atoms, 336 k-points, spin-polarised): 25 s (1 k-point for the optics, 24 empty bands) and 2.3 min (35 empty bands) on 16 vCPUs (AMD EPYC).", "Together these used 49 vCPU-minutes."]}}